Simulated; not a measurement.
{"formula": "MgAl2", "space_group": "P6_3/mmc", "property": "Bader charges", "method": {"name": "r²SCAN, with Bader's analysis of the density", "program": "our DFT code", "known_error": "In our tests on over 100 crystals, our DFT code's and VASP's mean charges of an element differed by 0.01 e in the median, and by about 0.3 e at most, in perchlorates, where our DFT code's match a calculation with all the electrons."}, "notes": ["Sites are numbered by element in the order of the structure's list, and are given only where an element's atoms differ by 0.05 e or more.", "A Bader charge is not an oxidation state: in a salt it's usually smaller, and in an alloy it also counts how the atoms share the space.", "Our own script averages the atoms' charges, and gives any maximum of the density on a bond between two like atoms of a non-metal or metalloid to those atoms.", "Electrons between the atoms, as in an electride, count as an atom's unless the density has a maximum there."], "structure": {"cell": {"a": 5.412, "c": 8.681}, "sites": [["Mg", "4f", "1/3", "2/3", 0.0652], ["Al", "2a", 0, 0, 0], ["Al", "6h", 0.8294, 0.6588, 0.25]], "relaxed_in": "r²SCAN", "starting_structure": "a calculated one from the Alexandria database"}, "values": {"mean_charges_e": {"Mg": 1.53, "Al": -0.76}, "charges_of_unlike_sites_e": {"Al1": -0.84, "Al2": -0.74}, "mean_basin_volumes_Å3": {"Mg": 7.1, "Al": 24.0}}, "ground_state": {"method": "r²SCAN", "program": "our DFT code", "energy_above_hull_meV_per_atom": 0, "magnetic_order": "none"}, "run_times": {"this_property": ["Our DFT code, r²SCAN single point with Bader charges (12 atoms, 486 k-points): 37 s on 4 vCPUs (Intel Xeon)."]}}